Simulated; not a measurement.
{"formula": "Sc2RuPt3Si4", "space_group": "P-4m2", "property": "plasma frequency and Fermi velocity", "method": {"name": "r²SCAN", "program": "The DFT code and BoltzTraP2 26.3.1", "known_error": "In our tests on 28 metals, its plasma frequencies missed the measured ones by 13% in the median and were mostly too high, most of all in the magnets Fe and FeSn, at 1.7 and 2.6 times the measured."}, "notes": ["BoltzTraP2 interpolated the bands from 315 irreducible k-points. The sums over the Fermi surface are at 300 K, without spin–orbit coupling. The plasma frequency is Drude's, unscreened. All electrons are taken to have one mean free path λ, which isn't calculated. Correlations that make electrons heavier are left out."], "values": {"plasma_frequency_eV": 3.85, "rms_fermi_velocity_1e5_m_per_s": 5.31, "resistivity_times_mean_free_path_1e-16_ohm_m2": 17.9, "lowest_plasma_frequency_eV": 2.46, "highest_plasma_frequency_eV": 4.39, "resistivity_times_mean_free_path_along_best_axis_1e-16_ohm_m2": 13.7, "resistivity_times_mean_free_path_along_worst_axis_1e-16_ohm_m2": 46.0}, "structure": {"cell": {"a": 4.009, "c": 9.991}, "sites": [["Sc", "2g", 0, 0.5, 0.2452], ["Ru", "1a", 0, 0, 0], ["Pt", "1b", 0.5, 0.5, 0], ["Pt", "2g", 0, 0.5, 0.6342], ["Si", "1c", 0.5, 0.5, 0.5], ["Si", "1d", 0, 0, 0.5], ["Si", "2g", 0, 0.5, 0.8691]], "relaxed_in": "r²SCAN", "starting_structure": "a calculated one from the Alexandria database"}, "ground_state": {"method": "r²SCAN", "program": "dft", "energy_above_hull_meV_per_atom": 42, "magnetic_order": "none"}, "notes_on_the_results": {"notes": ["The plasma frequency is 4.39 eV in the ab plane and 2.46 along c, with a root mean square of 3.85. On their own k-mesh, these sums have 0.32 states per eV and atom at the Fermi level.", "The resistivity times λ is 13.7 × 10⁻¹⁶ Ω m² in the ab plane and 46.0 along c, with a harmonic mean of 17.9."]}, "run_times": {"this_property": ["r²SCAN single point with band energies (10 atoms, 294 k-points, bands at 56 k-points): 17 s on 4 vCPUs (AMD EPYC).", "r²SCAN single point with band energies, 4 runs (10 atoms, 294 k-points): from 11 s (bands at 135 k-points) to 32 s (bands at 320 k-points) on 16 vCPUs (AMD EPYC), summing to 72 s.", "BoltzTraP2, band interpolation and Boltzmann transport, 3 runs (10 atoms, 5 bands): from 3 s (56 irreducible k-points) to 4 s (315 irreducible k-points) on 4 vCPUs (Intel Xeon), summing to 10 s.", "Together these used 21 vCPU-minutes."]}}